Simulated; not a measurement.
{"formula": "Cu2In2Se3S", "space_group": "C2", "property": "Raman spectrum", "method": {"name": "harmonic modes at Γ, from force constants, Born charges and Raman tensors by perturbation theory in r²SCAN, with Placzek's formula for a powder's areas at 532 nm and 300 K, off resonance", "program": "The DFT code, with our own scripts for the modes, their symmetries and their areas", "known_error": "In our tests on 40 insulators, half of 110 measured Raman lines were met within 1.4%, and nine in ten within 7%."}, "notes": ["Strongest means of largest area. Widths aren't calculated, and a narrow line may stand taller.", "Copper's filled 3d levels lie too high in r²SCAN, which often makes the gap far too narrow, so the electrons' response may be several times too large.", "Stability away from Γ wasn't calculated.", "The remaining notes are on the crystal's structure and ground state.", "r²SCAN puts Cu's and Ag's filled d levels too high, so such a compound's gap is typically 0.6 to 1.1 eV too narrow, and can close."], "caution": "Some of these results are doubtful; see the notes after them.", "structure": {"cell": {"a": 12.878, "b": 5.727, "c": 5.736, "beta": 116.42}, "sites": [["Cu", "4c", 0.118, 0, 0.8516], ["In", "4c", 0.1237, 0.4808, 0.3776], ["Se", "2a", 0, 0.7674, 0], ["Se", "4c", 0.2502, 0.2362, 0.2175], ["S", "2b", 0, 0.215, 0.5]], "relaxed_in": "r²SCAN", "starting_structure": "a calculated one, made by putting other elements into a structure from the Materials Project or the Crystallography Open Database and relaxing it with the learned potential PET-OMat"}, "values": {"lines_allowed_by_symmetry": 21, "strongest_line_cm-1": null, "strongest_line_percent_of_area": null, "strongest_line_efficiency_1e-9_per_cm_per_sr": null, "total_efficiency_1e-9_per_cm_per_sr": null, "lines": [{"frequency_cm-1": 60, "symmetry": "A", "area_percent_of_strongest": null, "kinetic_energy_and_motion": "Cu 50%, Se 25%, In 22%"}, {"frequency_cm-1": 61, "symmetry": "B", "area_percent_of_strongest": null, "kinetic_energy_and_motion": "Cu 43%, In 28%, Se 27%"}, {"frequency_cm-1": 71, "symmetry": "B", "area_percent_of_strongest": null, "kinetic_energy_and_motion": "In 39%, Cu 39%, Se 17%"}, {"frequency_cm-1": 73, "symmetry": "A", "area_percent_of_strongest": null, "kinetic_energy_and_motion": "In 48%, Se 30%, Cu 22%"}, {"frequency_cm-1": 78, "symmetry": "B", "area_percent_of_strongest": null, "kinetic_energy_and_motion": "In 44%, Cu 34%, Se 16%"}, {"frequency_cm-1": 83, "symmetry": "A", "area_percent_of_strongest": null, "kinetic_energy_and_motion": "In 42%, Cu 35%, Se 18%"}, {"frequency_cm-1": 129, "symmetry": "B", "area_percent_of_strongest": null, "kinetic_energy_and_motion": "Cu 77%, In 16%"}, {"frequency_cm-1": 135, "symmetry": "A", "area_percent_of_strongest": null, "kinetic_energy_and_motion": "Cu 71%, In 23%"}, {"frequency_cm-1": 154, "symmetry": "A", "area_percent_of_strongest": null, "kinetic_energy_and_motion": "Cu 63%, In 31%"}, {"frequency_cm-1": 168, "symmetry": "B", "area_percent_of_strongest": null, "kinetic_energy_and_motion": "Se 60%, Cu 34%"}, {"frequency_cm-1": 170, "symmetry": "A", "area_percent_of_strongest": null, "kinetic_energy_and_motion": "Se 63%, Cu 32%"}, {"frequency_cm-1": 174, "symmetry": "B", "area_percent_of_strongest": null, "kinetic_energy_and_motion": "Se 80%, Cu 17%"}, {"frequency_cm-1": 182, "symmetry": "A", "area_percent_of_strongest": null, "kinetic_energy_and_motion": "Se 82%"}, {"frequency_cm-1": 193, "symmetry": "B", "area_percent_of_strongest": null, "kinetic_energy_and_motion": "Se 89%"}, {"frequency_cm-1": 200, "symmetry": "B", "area_percent_of_strongest": null, "kinetic_energy_and_motion": "Se 59%, In 39%"}, {"frequency_cm-1": 206, "symmetry": "A", "area_percent_of_strongest": null, "kinetic_energy_and_motion": "Se 63%, In 36%"}, {"frequency_cm-1": 207, "symmetry": "B", "area_percent_of_strongest": null, "kinetic_energy_and_motion": "Se 64%, In 34%"}, {"frequency_cm-1": 209, "symmetry": "A", "area_percent_of_strongest": null, "kinetic_energy_and_motion": "Se 67%, In 33%"}, {"frequency_cm-1": 277, "symmetry": "B", "area_percent_of_strongest": null, "kinetic_energy_and_motion": "S 84%; stretches Cu–S"}, {"frequency_cm-1": 290, "symmetry": "A", "area_percent_of_strongest": null, "kinetic_energy_and_motion": "S 84%"}, {"frequency_cm-1": 292, "symmetry": "B", "area_percent_of_strongest": null, "kinetic_energy_and_motion": "S 88%"}], "optical_modes_by_where_symmetry_allows_them": {"Raman and infrared": "10A + 11B"}, "mean_electronic_permittivity": null}, "ground_state": {"method": "r²SCAN", "program": "dft", "energy_above_hull_meV_per_atom": 2, "magnetic_order": "none"}, "notes_on_the_results": {"notes": ["In r²SCAN the crystal has almost no gap, so any laser would be in resonance.", "In r²SCAN the least direct gap is only 0.15 eV, which is too small for us to rely on the response to a field.", "In r²SCAN the least direct gap is only 0.15 eV, which is too small for us to rely on a response of third order. So the lines' areas, the permittivity and any longitudinal frequency are unsettled, and nothing that rests on them counts as a value.", "By the unsettled areas, the line of largest area, at 182 cm⁻¹ and of symmetry A, has an efficiency of 142694 × 10⁻⁹ per cm and steradian, and 43% of the area of all the transverse lines. Together, they have 332167 in the same unit.", "With a least direct gap of only 0.15 eV in r²SCAN, the Raman strengths are rough, and in our test a gap of 1.2 eV gave ZnO the wrong strongest line. They grow fast as a gap narrows, so any error in the gap shows in them, and a laser of 2.33 eV that is near the real gap, or above it, gives other strengths, by resonance.", "Polar modes are given at their transverse frequencies, with only the Raman area that is scattered within about 15 cm⁻¹ of those. Their longitudinal and oblique waves scatter at other frequencies, up to 307 cm⁻¹, and are left out of the lines, the total and the shares."]}, "run_times": {"this_property": ["r²SCAN DFPT Γ-point phonons with their ground state (8 atoms, 200 k-points): 45 s on 16 vCPUs (AMD EPYC).", "r²SCAN DFPT Γ-point phonons, permittivity and Born charges with their ground state (8 atoms, 200 k-points, 10×10×10 k-mesh for the density and further k-points of its own for the field's response): 4.2 min on 16 vCPUs (AMD EPYC).", "r²SCAN DFPT Raman tensors and χ⁽²⁾ with their ground state (8 atoms, 4×4×4 k-mesh, 8×8×8 k-mesh for the density and further k-points of its own for the field's response): 19 min on 16 vCPUs (AMD EPYC).", "Together these used 6.3 vCPU-hours."]}}